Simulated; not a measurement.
{"formula": "MoTe2", "space_group": "P-6m2", "property": "point defect", "of": {"defect": "interstitial Mo"}, "method": {"name": "DD-RSH-CAM supercell at one k-point, with the atoms held where r²SCAN+rVV10 left them after a search in PBEsol, and corrected for its size", "program": "VASP 6.6.1, with our DFT code for the band gap and the permittivities, and pydefect 0.10.1 for the correction", "known_error": "This sort of defect wasn't checked systematically, but donors' levels deeper than 0.1 eV were 0.4 eV from measured ones on average, and anion vacancies' 0.2 eV."}, "notes": ["Charges from +4 to −2 were calculated, in a supercell of 81 atoms whose images lie 10.6 Å apart. There, at one mean-value k-point, away from Γ, VASP relaxed 25 defect structures with PBEsol, and then, with r²SCAN+rVV10, the best at each charge that the defect held. A relaxation stops, often at its first step in the second functional, once it is predicted to gain under 4 meV more in the first or 8 meV in the second, and that gain is counted. One that runs out of steps may have up to 50 meV left. The size correction (after Kumagai and Oba) uses a static permittivity of 7.2 to 19.6 by axis.", "Only its likeliest places were calculated, so a lower one may have been missed.", "The remaining notes are on the crystal's structure and ground state.", "Without spin–orbit coupling, a narrow gap in r²SCAN+rVV10 of a compound of Sb, Te, Hg or Tl can be too wide as well as too narrow."], "caution": "Some of these results are doubtful; see the notes after them.", "structure": {"cell": {"a": 3.54, "c": 22.015}, "sites": [["Mo", "1a", 0, 0, 0], ["Mo", "2h", "1/3", "2/3", 0.3222], ["Te", "2g", 0, 0, 0.2406], ["Te", "2g", 0, 0, 0.4037], ["Te", "2h", "1/3", "2/3", 0.0815]], "relaxed_in": "r²SCAN+rVV10", "starting_structure": "a calculated one from the Alexandria database"}, "values": {"stable_charges": null, "transition_levels": null}, "ground_state": {"method": "r²SCAN+rVV10", "program": "our DFT code", "energy_above_hull_meV_per_atom": 11, "magnetic_order": "none"}, "notes_on_the_results": {"notes": ["VASP then ran DD-RSH-CAM on four of the defect's structures and on the perfect cell, with the atoms held. Those are the states that were stable in r²SCAN or might become so, and the hybrid hasn't tested any other charge. The valence-band top is the perfect cell's highest level, moved by r²SCAN's step from its k-point to the true top, and the gap of 1.2 eV is DD-RSH-CAM's by our DFT code. These values leave out spin–orbit coupling, which narrows the ground state's gap by 0.02 eV. DD-RSH-CAM's share of exact exchange falls from 100% at short range to 7% at long range, which is the inverse of the crystal's electronic permittivity, and is half way between at 0.4 Å. Where a band edge is made of d levels whose shell isn't full, DD-RSH-CAM's gap can be far too wide: by 1 to 3 eV in the monoxides from MnO to NiO (Liu et al., 2020, J. Phys.: Condens. Matter 32, 015502). In our tests it is 0.7 eV too wide in TiO₂, whose shell is empty, and in LiCoO₂, whose cobalt has no moment, it is 6.5 eV where HSE06 gives 4.2.", "Its levels in DD-RSH-CAM aren't settled, since not every run finished soundly.", "Counting from the valence-band top, the study from r²SCAN+rVV10's energies, in HSE06's gap of 1.3 eV, has (+2/+1) at 0.80 eV; (+1/0) at 1.03 eV. That puts (+2/+1) 0.47 eV and (+1/0) 0.25 eV below HSE06's conduction-band bottom. Not all of that study's levels are settled.", "These further numbers aren't settled. By DD-RSH-CAM's own states, at +2, +1 and 0, (+2/+1) lies 0.35 eV below the conduction-band bottom, and (+1/0) lies 0.06 eV below the conduction-band bottom.", "The remaining notes are on the crystal's structure and ground state.", "The crystal lies 11 meV per atom above another structure of this formula, a measured one (COD 9009147) in space group P6_3/mmc."]}, "run_times": {"this_property": ["Our DFT code, r²SCAN DFPT permittivity and Born charges with their ground state (9 atoms, 162 k-points, further k-points of its own for the field's response): 23 s on 16 vCPUs (AMD EPYC).", "Our DFT code, RPA@r²SCAN dielectric matrix at one q-point with its ground state (9 atoms, 9 k-points, 997 empty bands, 150 eV screening cutoff): 46 s on 16 vCPUs (AMD EPYC).", "Our DFT code, DD-RSH-CAM single point, 2 runs (9 atoms, 128 k-points): 79 to 94 s each on 16 vCPUs (AMD EPYC).", "Our DFT code, DD-RSH-CAM's screened stand-in single point with band energies (9 atoms, 128 k-points, bands at 3 k-points): 2.4 min on 16 vCPUs (AMD EPYC).", "Our DFT code, r²SCAN single point, 2 runs (9 atoms): 6 s (49 k-points) and 12 s (242 k-points) on 4 vCPUs (AMD EPYC).", "Our DFT code, r²SCAN single point with band energies, 3 runs (9 atoms): from 11 s (128 k-points, bands at 4 k-points) to 22 s (162 k-points, bands at 75 k-points) on 4 vCPUs (AMD EPYC), summing to 47 s.", "Our DFT code, HSE06 single point with band energies (9 atoms, 128 k-points, bands at 3 k-points): 1.9 min on 16 vCPUs (AMD EPYC).", "Our DFT code, HSE06 single point (9 atoms, 128 k-points): 57 s on 16 vCPUs (AMD EPYC).", "Our DFT code, r²SCAN DFPT Γ-point phonons, permittivity and Born charges with their ground state (9 atoms, 162 k-points, further k-points of its own for the field's response): 67 s on 16 vCPUs (AMD EPYC).", "pydefect, finite-size charge corrections, 26 runs: 2 to 7 s each on 4 vCPUs, summing to 80 s.", "Its runs, timed or not, include those on the perfect crystal, and the semilocal search for the defect's structures."]}}